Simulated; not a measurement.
{"formula": "Na2TlNbS4", "space_group": "Fmm2", "property": "effective masses", "method": {"name": "r²SCAN+rVV10 without spin–orbit coupling or phonons, as the bare bands' conductivity masses, averaged over each edge's carriers at 300 K", "program": "The DFT code and BoltzTraP2 26.3.1", "known_error": "In our tests against HSE06 with spin–orbit coupling, r²SCAN's mean masses were 8% off for the electrons of 12 semiconductors and 13% off for the holes of nine, which were mostly too light."}, "notes": ["A carrier's mass is the harmonic mean over directions.", "The distance to the next band is the least at one k-point, among the states within 0.1 eV of the edge.", "Coordinates of k are in the reciprocal axes of the conventional cell.", "The remaining notes are on the crystal's structure and ground state.", "The gap in r²SCAN+rVV10 is typically 20 to 30% too narrow, by our tests."], "caution": "The crystal's structure or ground state is in some doubt; see the notes after the results.", "structure": {"cell": {"a": 9.289, "b": 10.625, "c": 7.899}, "sites": [["Na", "8b", 0.25, 0.25, 0], ["Tl", "4a", 0, 0, 0.3716], ["Nb", "4a", 0, 0, 0.8826], ["S", "8c", 0, 0.1889, 0.7388], ["S", "8d", 0.1909, 0, 1.0625]], "relaxed_in": "r²SCAN+rVV10", "starting_structure": "a calculated one from the Alexandria database"}, "values": {"electron_mass_mₑ": 1.5, "electron_masses_by_direction_mₑ": {"along c": 1.1, "along b": 1.2, "along a": 2.7}, "electron_density_of_states_mass_mₑ": 1.6, "effective_density_of_conduction_states_at_300_K_per_cm3": 4.9e+19, "conduction_bottom_at": "zone-boundary point k = (0, 0, 1)", "distance_to_the_next_conduction_band_eV": 0.35, "hole_mass_mₑ": 0.79, "hole_masses_by_direction_mₑ": {"along a": 0.46, "along c": 0.81, "along b": 2.7}, "hole_density_of_states_mass_mₑ": 4.0, "effective_density_of_valence_states_at_300_K_per_cm3": 2e+20, "valence_top_at": "zone-boundary point k = (0.5, 0.5, 0.5)", "distance_to_the_next_valence_band_eV": 0.24}, "ground_state": {"method": "r²SCAN+rVV10", "program": "dft", "energy_above_hull_meV_per_atom": 18, "magnetic_order": "none"}, "notes_on_the_results": {"notes": ["The remaining notes are on the crystal's structure and ground state.", "The crystal's relaxation moved far from the starting structure."]}, "run_times": {"this_property": ["r²SCAN+rVV10 single point with band energies (8 atoms, 4×4×4 k-mesh, bands at 58 k-points): 21 s on 4 vCPUs (Intel Xeon).", "r²SCAN+rVV10 single point with band energies, 5 runs (8 atoms, 4×4×4 k-mesh): from 6 s (bands at 268 k-points) to 17 s (bands at 280 k-points) on 16 vCPUs, summing to 49 s.", "BoltzTraP2, band interpolation and Boltzmann transport (8 atoms, 5 bands, 837 irreducible k-points): 25 s on 4 vCPUs (AMD EPYC).", "Together these used 16 vCPU-minutes."]}}